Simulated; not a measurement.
{"formula": "CeYbSi2O7", "space_group": "C2", "property": "plasma frequency and Fermi velocity", "method": {"name": "r²SCAN+U (U = 1 eV on Ce)", "program": "The DFT code and BoltzTraP2 26.3.1", "known_error": "In our tests on 28 metals, its plasma frequencies missed the measured ones by 13% in the median and were mostly too high, most of all in the magnets Fe and FeSn, at 1.7 and 2.6 times the measured."}, "notes": ["BoltzTraP2 interpolated the bands from 1028 irreducible k-points. The sums over the Fermi surface are at 300 K, without spin–orbit coupling, averaged over magnetic domains. The plasma frequency is Drude's, unscreened. All electrons are taken to have one mean free path λ, which isn't calculated. Correlations that make electrons heavier are left out.", "These figures depend on the U, and this method can leave a real Mott insulator metallic.", "These are the figures of the magnetic order that is given, and can change much with that order.", "Where Ce's 4f states lie at the Fermi level, their correlation can make the real velocity and plasma frequency far lower.", "The remaining notes are on the crystal's structure and ground state.", "r²SCAN binds trivalent Yb too weakly, by about 0.6 eV for each Yb atom beyond its usual error, and divalent YbCl₂ by 0.4, in our tests against measurement. It also puts Yb's filled 4f levels too high, which narrows the gap of a compound of divalent Yb or closes it.", "r²SCAN+U can choose the wrong magnetic order, or give one to a crystal that really has none."], "caution": "Some of these results are doubtful; see the notes after them.", "structure": {"cell": {"a": 6.998, "b": 9.099, "c": 4.729, "beta": 101.33}, "sites": [["Ce", "2a", 0, 0, 0], ["Yb", "2a", 0, 0.3909, 0], ["Si", "4c", 0.2148, 0.7026, 0.4156], ["O", "2b", 0, 0.7292, 0.5], ["O", "4c", 0.1262, 0.1987, 0.2845], ["O", "4c", 0.2487, 0.8455, 0.2225], ["O", "4c", 0.22, 0.552, 0.2313]], "relaxed_in": "r²SCAN+U (U = 1 eV on Ce)", "starting_structure": "a calculated one from the Alexandria database"}, "values": {"plasma_frequency_eV": 0.13, "rms_fermi_velocity_1e5_m_per_s": 0.09, "resistivity_times_mean_free_path_1e-16_ohm_m2": 272, "lowest_plasma_frequency_eV": 0.07, "highest_plasma_frequency_eV": 0.19, "resistivity_times_mean_free_path_along_best_axis_1e-16_ohm_m2": 132, "resistivity_times_mean_free_path_along_worst_axis_1e-16_ohm_m2": 937}, "ground_state": {"method": "r²SCAN+U", "program": "dft", "energy_above_hull_meV_per_atom": 2, "magnetic_order": "antiferromagnetic"}, "notes_on_the_results": {"notes": ["The plasma frequency is 0.19 eV at 2° from the normal to the ab plane, 0.11 along b and 0.07 at 2° from a, with a root mean square of 0.13. On their own k-mesh, these sums have 1.17 states per eV and atom at the Fermi level.", "The resistivity times λ is 132 × 10⁻¹⁶ Ω m² normal to the ab plane, 423 along b and 937 along a, with a harmonic mean of 272.", "A plasma frequency under 0.2 eV may be mostly the k-mesh's noise.", "The remaining notes are on the crystal's structure and ground state.", "The crystal's relaxation moved far from the starting structure.", "The ground state's Fermi level lies less than 0.1 eV above a gap of about 0.9 eV, with 2 electrons between them for every 22 atoms, and less than 0.1 eV below a gap of about 1.7 eV, with 2 holes between them for every 22 atoms.", "The crystal comes out as a metal with its U, which suits insulators: a U favours moments, and an order of charges or orbitals that would open a gap can be missed."]}, "run_times": {"this_property": ["r²SCAN+U single point with band energies, with its SCF unconverged, 12 runs (22 atoms, 336 k-points, spin-polarised): from 14 min (bands at 514 k-points) to 2.0 h (bands at 376 k-points) on 16 vCPUs, summing to 9.1 h.", "r²SCAN+U single point with band energies, 6 runs (22 atoms, 336 k-points, spin-polarised): from 26 min (bands at 320 k-points) to 36 min (bands at 514 k-points) on 32 vCPUs (Intel Xeon), summing to 3.0 h.", "BoltzTraP2, band interpolation and Boltzmann transport, 3 runs (22 atoms, 4 bands): from 2 s (132 irreducible k-points) to 5 s (1,028 irreducible k-points) on 4 vCPUs, summing to 9 s.", "Together these used 241 vCPU-hours."]}}